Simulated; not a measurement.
{"formula": "La2MgRh4Ga3", "space_group": "P-4m2", "property": "orbital make-up of the electronic states", "method": {"name": "r²SCAN, with Löwdin's projections of the states", "program": "our DFT code", "known_error": "In our tests on 61 crystals, our DFT code and VASP agreed within 0.05 eV on a centre and 1 point on a share nine times in ten, but another choice of orbitals often changes a share by 10 to 60% of itself, and typically moves a centre by 0.1 eV, or by 0.3 for an early metal's d and 0.7 for a metal's p."}, "notes": ["Our DFT code projects the states on free atoms' orbitals, made orthogonal by Löwdin's method, and our own script averages over energy, so counts and shares are approximate.", "A shell's centre is the mean energy of the middle 80% of its filled states, over all its element's atoms, and its marks are the means around their 10% and 90% points. Its count includes its share of the bonds, so a formally empty shell has one too.", "Energies are from the Fermi level, and states are counted down to −12 eV, or −17 for La 5d, Ga 4s and Ga 4p. A shell may have gaps between its marks, so its centre is a mean and needn't be a level. Weight in a distant band can pull a mark far out, and the centre too.", "Densities of states are of both spins, and are converged to about 5%, except beside narrow peaks and in dips. Those at the Fermi level are averaged over about 0.1 eV, so beside a steep edge they take in its tail.", "The rest of the states lies in shells that aren't named, such as most elements' outer s, or in no orbital, as between the atoms. Most metals' empty p shells aren't projected on, so their neighbours' counts and shares take in part of that weight.", "The d shell of La is wide enough to take in part of the neighbours' states, so its weight in the filled states and at the Fermi level can be too high.", "The f shell of La is empty in the free atom, so its count is mixed in from other states, and its weight in the filled states and at the Fermi level depends much on the projection."], "values": {"filled_shells": {"La 5d": {"electrons_per_atom": 2.0, "centre_eV": -2.64, "lower_mark_eV": -6.2, "upper_mark_eV": -0.4}, "La 4f": {"electrons_per_atom": 0.2, "centre_eV": -1.84, "lower_mark_eV": -4.0, "upper_mark_eV": -0.4}, "Rh 4d": {"electrons_per_atom": 8.5, "centre_eV": -2.38, "lower_mark_eV": -3.9, "upper_mark_eV": -1.3}, "Ga 4s": {"electrons_per_atom": 1.2, "centre_eV": -6.86, "lower_mark_eV": -7.8, "upper_mark_eV": -2.9}, "Ga 4p": {"electrons_per_atom": 2.1, "centre_eV": -2.81, "lower_mark_eV": -4.4, "upper_mark_eV": -0.5}}, "states_at_the_fermi_level_per_eV_per_atom": 0.43, "mean_states_per_eV_per_atom_in_ranges_from_the_fermi_level": {"−1.5 to 0 eV": 0.5, "−0.3 to 0 eV": 0.46, "0 to 0.3 eV": 0.44, "0 to 1.5 eV": 0.64}, "shares_at_the_fermi_level_percent": {"Rh 4d": 29, "Ga 4p": 27, "La 5d": 25, "Ga 4s": 4, "La 4f": 3, "the rest": 13}, "states_at_the_fermi_level_per_eV_per_atom_of_its_element": {"La 5d": 0.54, "La 4f": 0.06, "Rh 4d": 0.31, "Ga 4s": 0.055, "Ga 4p": 0.39}}, "structure": {"cell": {"a": 4.295, "c": 10.358}, "sites": [["La", "2g", 0, 0.5, 0.2644], ["Mg", "1a", 0, 0, 0], ["Rh", "1c", 0.5, 0.5, 0.5], ["Rh", "1d", 0, 0, 0.5], ["Rh", "2g", 0, 0.5, 0.8614], ["Ga", "1b", 0.5, 0.5, 0], ["Ga", "2g", 0, 0.5, 0.6193]], "relaxed_in": "r²SCAN", "starting_structure": "a calculated one from the Alexandria database"}, "ground_state": {"method": "r²SCAN", "program": "our DFT code", "energy_above_hull_meV_per_atom": 0, "magnetic_order": "none"}, "notes_on_the_results": {"notes": ["Within 1.5 eV of the Fermi level the density of states, per eV and atom and averaged over about 0.1 eV, is highest (1.09) at the lower end of that range. Within 1.5 eV of the Fermi level it is lowest (0.35) at −0.45 eV."]}, "run_times": {"this_property": ["Our DFT code, r²SCAN single point with density of states (10 atoms, 256 k-points, 1,575-point k-mesh for the density of states): 35 s on 16 vCPUs (AMD EPYC)."]}}